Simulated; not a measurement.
{"formula": "La6OsCl10", "space_group": "P-1", "property": "Mössbauer parameters", "of": {"nucleus": "189Os"}, "method": {"name": "r²SCAN+rVV10", "program": "dft", "known_error": "These runs use's own PAW data, which differ from the ground state's."}, "notes": ["The parameters are for atoms at rest. Velocities are for the γ ray of 36.2 keV. The coupling is eQVzz, for the ground level's tabulated quadrupole moment Q of +860 mb (Stone, IAEA, INDC(NDS)-0833, 2021).", "The isomer shift is against a source of ¹⁸⁹Ir, from the density at the nucleus by a straight line that is fitted to the measured shifts of 5 sites. So few sites, none of them in an alloy, make the known error itself unsure, and three of them are complex ions, which we calculated in salts of our own choice. We haven't compared this nucleus's calculated couplings with measured ones.", "Spin–orbit coupling is left out, which can move the gradients at and beside Os. In our tests it moved some heavy elements' by next to nothing, and Bi's in Bi₂Se₃ by over half."], "caution": "The crystal's structure or ground state is in some doubt; see the notes after the results.", "structure": {"cell": {"a": 7.439, "b": 9.485, "c": 9.232, "alpha": 120.12, "beta": 98.58, "gamma": 107.84}, "sites": [["La", "2i", -0.0162, 0.6257, 0.8198], ["La", "2i", 0.1602, 0.0661, 0.7625], ["La", "2i", 0.372, 0.1631, 0.2365], ["Os", "1a", 0, 0, 0], ["Cl", "2i", 0.1533, 0.4099, 0.9119], ["Cl", "2i", 0.1665, 0.7086, 0.5796], ["Cl", "2i", 0.2379, 0.0197, 0.4375], ["Cl", "2i", 0.4493, 0.5247, 0.3321], ["Cl", "2i", 0.4315, 0.8276, 0.0299]], "relaxed_in": "r²SCAN+rVV10", "starting_structure": "a guess, made by putting other elements into another crystal's structure, and relaxing or resizing it with learned potentials"}, "values": {"sites": {"Os": {"isomer_shift_mm_per_s": -3.15, "quadrupole_coupling_mm_per_s": 62.99, "Vzz_1e21_V_per_m2": 88.4, "asymmetry": 0.19, "Vzz_axis": "towards a neighbouring La"}}}, "ground_state": {"method": "r²SCAN+rVV10", "program": "dft", "energy_above_hull_meV_per_atom": 29, "magnetic_order": "none"}, "notes_on_the_results": {"notes": ["By Löwdin's projections in the DFT code, Os's d orbitals hold 6.99 electrons, and dxy + dx²−y² − (dxz + dyz)/2 − dz² is +0.02, with z along the axis of Vzz. These counts move charge from anions to cations, so they compare only between sites with like neighbours, and to about 0.03 electron. A positive imbalance makes Vzz more positive, but uneven p orbitals, which aren't counted, often outweigh it.", "The remaining notes are on the crystal's structure and ground state.", "The crystal's relaxation moved far from the starting structure.", "Started from a learned potential's guess instead, DFT relaxes the crystal into another form, with space group P-1 and 29.43 Å³ per atom, which is 14 meV per atom lower, and which the energy above the hull doesn't count.", "In r²SCAN+rVV10, a gap as narrow as this crystal's is often half the real one, or less."]}, "run_times": {"this_property": ["r²SCAN+rVV10 single point with electric field gradients (17 atoms, 80 k-points): 1.7 min on 4 vCPUs (Intel Xeon).", "r²SCAN+rVV10 single point (17 atoms, 80 k-points): 37 s on 16 vCPUs (Intel Xeon).", "Together these used 17 vCPU-minutes."]}}